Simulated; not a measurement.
{"film": "amorphous In–Mg–Zn oxide (In:Mg:Zn = 3:1:2)", "defect": "one added H", "series": "Added H atoms in amorphous In–Mg–Zn oxide (In:Mg:Zn = 3:1:2), from site to site", "method": "Plane-wave PAW DFT in our DFT code, at the one k-point (¼, ¼, ¼) and at the film's own fixed lattice. r²SCAN found the structures, with the middle of a smooth cutoff at 330 eV in the searches and then at 540 eV. HSE06, DD-PBE0 and HISS are single points at those structures, at 510 eV. DD-PBE0 has 1/ε∞ = 0.265 of exact exchange, by the film's calculated ε∞, and HISS is a double range-separated hybrid. An even number of electrons was relaxed without spin, and then tested for a lower magnetic state in r²SCAN, but in the hybrids only at saddles with a narrow gap. \"HSE06, relaxed\" is no single point, but has each structure converged again in HSE06. At each charge DFT relaxed starting structures about the site, and for a full shell that stayed there a learned potential proposed more. The lowest form at the site was taken, which needn't be the lowest in the cell. Where hops were searched, it then settled, step by step, into any lower minimum that it reaches with its electrons kept, either over less than 0.2 eV or, if that minimum is no hop away, by a way no higher than its lowest hop. Values are for the settled form unless they say otherwise. H was searched throughout one sphere, of radius 3.5 Å about an O, so its forms lie at different places. At +1 it's a hydroxyl. At −1 it was searched as H⁻ on metal, and separately as a hydroxyl beside two electrons that metals trap within 4.2 Å of the H, and a level takes the lower of those in each method unless it says otherwise. That second search mostly began by drawing two metals together as the O between them made way, or by making room for a lone pair on any Sn, Sb or Ge. It had no learned potential, hops or settling, so how fast its form arises is unknown, and charge 0 wasn't started from it. A hop moves an O or H by over 1.5 Å to another site, or changes what an H is bonded to. It keeps any trapped electrons at every minimum and saddle on its way, and in r²SCAN has a barrier back of at least 0.15 eV. Its barrier is r²SCAN's highest saddle over the start, with no zero-point energy or correction for images. Where it has several, those within 0.1 eV of that one were tested too, and some lower ones, as where its prefactor is large. Its rate adds the waiting time over any of them that lengthens the wait by a quarter or more in some method. An untested one may still be the slowest. A rate is along that one way, and counts no time in any minimum but the start. A hop's end may fall further. A single hop may be undone, so these aren't the activation energies of diffusion. Climbing-image nudged elastic bands (NEBs) ran towards the likeliest neighbouring minima. A saddle was sought at each hump, and any that converged was relaxed down both sides, until saddles, or NEBs with no hump, joined the two ends, or a few rounds had run. The lowest hops found are given, with each sort of end in turn. Rates are from harmonic transition-state theory with quantum modes and no thermal expansion, times Skodje and Truhlar's tunnelling factor for a parabolic barrier. A prefactor is one saddle's rate divided by exp(−barrier/kT), so it includes the zero-point energy, which the barrier leaves out. Every method's rate has r²SCAN's prefactor, in which any other mode within 15 cm⁻¹ of zero counts as 15. The modes are the whole cell's, at the lower cutoff. Structures and charges are r²SCAN's. A metal counts as bonded to O and to H within 2.65 and 2.45 Å for In, 2.65 and 2.45 Å for Mg and 2.5 and 2.25 Å for Zn. A bond to O is broken or made if it passes that by 0.15 Å on both sides. Coordinates are in Å from the O, the vacant site, the H or the middle of two H.", "film's_making": "The film is modelled by 6 cubic and periodic cells of 162 atoms, with no surface and no hydrogen of their own. They're fully oxidised (In at +3, Mg at +2, Zn at +2), so no cation dopes them, and they have no carriers. A learned potential cooled each from a melt, at 30 K/ps from 1,900 to 700 K, at no pressure. Its cations began mixed at random, and cells so small can't show whether they would separate. 1 more of this film's cells was dropped for beginning to crystallise. r²SCAN relaxed the cells to zero pressure, though a cube keeps a shear stress, mostly of 1 to 2 GPa, and aged them: it put a vacancy (neutral, and +2) or a proton at each O, or a hydride beside each metal atom, relaxed, undid that and relaxed again, and kept forms that were over 0.04 eV lower with no O–O or metal–metal bond. A wider search can still find lower ones. A sputtered or ALD film isn't made so, and its structure may differ.", "known_errors": "A random sample of defects was repeated, across some tens of amorphous oxides of In or Sn with various other cations. At the same structures, 55 r²SCAN barriers differed in VASP by 0.04 eV (root mean square; 5% of their mean). Against the RPA at the same structures, 227 barriers differed by 14% of their mean in r²SCAN, 8% in HSE06, 7% in DD-PBE0 and 18% in HISS (root mean squares). On average r²SCAN's were 7% lower, and HISS's 7% higher. The following tests are of the same methods in amorphous In–Ga–Zn oxides, and not in this film. At 34 sites r²SCAN's search was repeated with twice the effort and another seed. Of their 50 lowest barriers, 37 stayed within 0.05 eV. The rest moved by a median of 24%, and three several-fold, mostly as the defect began in another form. At the full cutoff and with opposite finite differences, 12 hops' r²SCAN prefactors moved by 0.08 of a decade (root mean square; 20%), but the harmonic approximation itself wasn't tested. Converged again in cells eight times as large, in r²SCAN at the lower cutoff, 61 barriers moved by 0.10 eV (root mean square; 12% of their mean), and most where the defect rearranges the film widely. Nine more had saddles whose filled level lay over r²SCAN's conduction edge or within 0.3 eV of it, and at least four of those ionised. Even with their electrons kept at the defect, the nine fell by 25% on average (17% in HSE06 at those structures), and two by over 75%. ", "lab_check": "Nothing that this method gives for defects in this film has been checked against measurements. Against six measured amorphous oxides with Sn or Mg, HSE06's gaps were on average 31% too narrow, and HISS's and DD-PBE0's 12 and 15% off (root mean squares). What follows is of the same method in oxides of In, Ga and Zn alone. We found no measurement of single hops in a film, or of H⁻'s, so only H⁺'s long-range diffusion was tested. For H⁺ in crystalline In₂O₃, HSE06's diffusivity at 450 °C was 6 times the measured one, within our bar of 30 times, but its activation energy was 44% (0.21 eV) too high, which misses our bar of 25%. In amorphous InGaZnO₄, HSE06's diffusivity (a geometric mean of eight cells) was off from four measured ones by a factor of 12 (from the logarithms' root mean square), within the bar of 30, being about 12 times too low at 100 °C and 19 times too high at 400. Its activation energy was 54% (0.44 eV) over the slope through those four, which misses the bar of 25%, and the other methods' were 46 to 68% over. The search was widened after the first comparison, in which HSE06 had a factor of 14 and 61%. The four are from one study, by way of a later paper's figure, of films rich in H whose ratio we took to be 1:1:1, and don't lie on one line: deuterium's slope up to 200 °C is 0.89 eV, and H's from 300 °C is 1.29. In crystalline ZnO, where we set no bar as measured slopes disagree, HSE06's diffusivity at 300 °C was about 85 times two measured ones, which traps may lower. Models of films' anneals and transistors' drift that were built on like calculations have missed their tests against measurements.", "cell": {"atoms": "In36 Mg12 Zn24 O90", "side_Å": 12.77, "film's_density_g/cm³": 5.93}, "site": "cell 1, site 150, an O that was chosen at random, apart from its cell's others", "charges": [{"charge": "+1", "start": {"hydrogen_is": "a hydroxyl", "hydrogen": [{"nearest_O_Å": 1.033, "next_O_Å": 1.43, "between_those_O_Å": 2.46, "nearest_O's_metals": "In at 2.06 Å (5 O), In at 2.10 Å (6 O)", "Bader_charge_e": 0.62}]}, "search": "18 relaxations at neighbouring places, 30 NEBs and 37 saddles", "hops": [{"hop": "the proton moves to another O", "saddles_on_the_way": 2, "at_the_highest": "a rearrangement on the way", "H_moves_Å": [3.57], "film's_change": {"furthest_move": "O by 1.54 Å", "move_over_0.5_Å": "4 O, 1 Zn and 1 In", "bonds_broken": "2 In–O and 1 Zn–O", "bonds_made": "2 In–O and 3 Zn–O"}, "saddle": {"its_unstable_mode_moves_most": "O", "hydrogen": [{"nearest_O_Å": 0.968, "next_O_Å": 1.97, "between_those_O_Å": 2.71, "nearest_O's_metals": "In at 2.18 Å (5 O), In at 2.24 Å (6 O), Zn at 2.25 Å (4 O)", "Bader_charge_e": 0.57}], "moving_O's_metals": "Zn at 1.90 Å (4 O), Zn at 1.98 Å (4 O), In at 2.07 Å (4 O)", "imaginary_wavenumber_cm⁻¹": 66}, "end": {"hydrogen_is": "a hydroxyl", "hydrogen": [{"nearest_O_Å": 1.014, "next_O_Å": 1.57, "between_those_O_Å": 2.56, "nearest_O's_metals": "Zn at 2.10 Å (4 O), In at 2.16 Å (6 O), In at 2.19 Å (5 O)", "Bader_charge_e": 0.61}]}, "end_over_the_start_eV": {"r²SCAN": 0.3, "HSE06": 0.35, "DD-PBE0": 0.36, "HISS": 0.47, "HSE06, relaxed": 0.34}, "barrier_eV": {"HSE06": 0.69, "DD-PBE0": 0.69, "HISS": 0.76, "HSE06, relaxed": 0.69}, "barrier's_range_across_methods": {"eV": 0.16, "percent_of_their_mean": 24}, "repeats": [{"method": "r²SCAN in VASP 6.6.1, with its usual PAW potentials (In_d, Mg_pv, Zn, O and H), at 600 eV and at the same k-point and structures. Where a filled level lies within 0.5 eV of the conduction edge, the lower of a singlet and a triplet is taken. A charged cell's PBEsol start warns of BRMIX, as it begins from neutral atoms.", "barrier_eV": 0.59}], "zero-point_change_eV": -0.02, "rates": {"100 °C": {"prefactor_THz": 99.0, "log10_of_the_rate_per_second": {"r²SCAN": 6.0, "HSE06": 4.7, "DD-PBE0": 4.7, "HISS": 3.8, "HSE06, relaxed": 4.7}, "range_in_decades": 2.2, "H's_rate_over_D's": 0.7}, "250 °C": {"prefactor_THz": 120.0, "log10_of_the_rate_per_second": {"r²SCAN": 8.4, "HSE06": 7.5, "DD-PBE0": 7.5, "HISS": 6.8, "HSE06, relaxed": 7.5}, "range_in_decades": 1.6, "H's_rate_over_D's": 0.8}, "400 °C": {"prefactor_THz": 140.0, "log10_of_the_rate_per_second": {"r²SCAN": 9.7, "HSE06": 9.0, "DD-PBE0": 9.0, "HISS": 8.5, "HSE06, relaxed": 9.0}, "range_in_decades": 1.2, "H's_rate_over_D's": 0.8}}}, {"hop": "the proton moves to another O", "saddles_on_the_way": 3, "at_the_highest": "a rearrangement on the way", "H_moves_Å": [3.44], "film's_change": {"furthest_move": "In by 1.37 Å", "move_over_0.5_Å": "2 In, 7 O and 5 Zn", "bonds_broken": "3 In–O, 1 Mg–O and 3 Zn–O", "bonds_made": "4 In–O and 4 Zn–O"}, "saddle": {"its_unstable_mode_moves_most": "H", "hydrogen": [{"nearest_O_Å": 1.0, "next_O_Å": 1.63, "between_those_O_Å": 2.53, "nearest_O's_metals": "In at 2.14 Å (5 O), Zn at 2.19 Å (4 O), In at 2.22 Å (6 O)", "Bader_charge_e": 0.62}], "atoms_within_3.5_Å_of_the_moving_H_xyz": "H 0.00 0.00 0.00; O -0.84 0.45 0.30; O 1.63 -0.01 0.00; In 0.35 1.96 1.23; O -0.19 -2.34 -0.33; In 1.40 -1.54 -1.47; Zn -1.36 1.76 -1.37; In -1.33 -0.49 2.25; O 0.71 -0.67 2.90; O -0.04 3.06 -0.53; In 2.07 -1.75 1.52; O -2.79 -0.38 -1.52; In -2.23 -2.25 -0.79; O 1.29 -0.37 -3.13; O -1.27 1.80 2.68", "imaginary_wavenumber_cm⁻¹": 79}, "end": {"hydrogen_is": "a hydroxyl", "hydrogen": [{"nearest_O_Å": 1.025, "next_O_Å": 1.52, "between_those_O_Å": 2.54, "nearest_O's_metals": "In at 2.13 Å (4 O), In at 2.23 Å (6 O), In at 2.48 Å (6 O)", "Bader_charge_e": 0.62}]}, "end_over_the_start_eV": {"r²SCAN": 0.07, "HSE06": 0.21, "DD-PBE0": 0.22, "HISS": 0.38, "HSE06, relaxed": 0.18}, "barrier_eV": {"HSE06": 0.7, "DD-PBE0": 0.7, "HISS": 0.83, "HSE06, relaxed": 0.68}, "barrier's_range_across_methods": {"eV": 0.24, "percent_of_their_mean": 34}, "zero-point_change_eV": -0.08, "other_saddles_that_slow_it": [{"over_r²SCAN's_highest_eV": {"r²SCAN": 0.0, "HSE06": -0.01, "DD-PBE0": -0.02, "HISS": -0.08}, "imaginary_wavenumber_cm⁻¹": 66, "zero-point_change_eV": -0.02, "prefactor_THz": {"100 °C": 99.0, "250 °C": 120.0, "400 °C": 140.0}}, {"over_r²SCAN's_highest_eV": {"r²SCAN": -0.14, "HSE06": -0.21, "DD-PBE0": -0.22, "HISS": -0.3}, "imaginary_wavenumber_cm⁻¹": 76, "zero-point_change_eV": -0.04, "prefactor_THz": {"100 °C": 91.0, "250 °C": 92.0, "400 °C": 96.0}}], "rates": {"100 °C": {"prefactor_THz": 1500.0, "log10_of_the_rate_per_second": {"r²SCAN": 5.9, "HSE06": 4.7, "DD-PBE0": 4.7, "HISS": 3.5, "HSE06, relaxed": 5.0}, "range_in_decades": 2.4, "H's_rate_over_D's": 0.7}, "250 °C": {"prefactor_THz": 1400.0, "log10_of_the_rate_per_second": {"r²SCAN": 8.3, "HSE06": 7.4, "DD-PBE0": 7.4, "HISS": 6.6, "HSE06, relaxed": 7.6}, "range_in_decades": 1.7, "H's_rate_over_D's": 0.8}, "400 °C": {"prefactor_THz": 1300.0, "log10_of_the_rate_per_second": {"r²SCAN": 9.6, "HSE06": 8.9, "DD-PBE0": 8.9, "HISS": 8.3, "HSE06, relaxed": 9.1}, "range_in_decades": 1.3, "H's_rate_over_D's": 0.8}}, "notes": ["Its prefactor is unusually large, as the modes are much softer at the saddle. The harmonic rate may be too high.", "Its rates, and H's over D's (in r²SCAN), count the other saddles given too, while the barrier and the prefactor beside them are those of r²SCAN's highest alone. A height over it is from single points at both saddles, as the search left them, with spin tested only at a narrow gap. Relaxed HSE06 takes HSE06's."]}, {"hop": "the proton moves to another O", "saddles_on_the_way": 1, "H_moves_Å": [1.33], "film's_change": {"furthest_move": "O by 1.25 Å", "move_over_0.5_Å": "6 O, 1 Zn and 1 In", "bonds_broken": "3 In–O and 1 Zn–O", "bonds_made": "1 In–O and 3 Zn–O"}, "saddle": {"its_unstable_mode_moves_most": "H", "hydrogen": [{"nearest_O_Å": 0.967, "next_O_Å": 2.06, "between_those_O_Å": 2.68, "nearest_O's_metals": "Zn at 1.99 Å (4 O), In at 2.08 Å (4 O)", "Bader_charge_e": 0.57}], "atoms_within_3.5_Å_of_the_moving_H_xyz": "H 0.00 0.00 0.00; O -0.25 -0.41 0.84; O 0.42 -1.17 -1.65; O -0.35 2.31 -0.88; Zn -2.05 -1.25 0.72; In 0.98 0.18 2.41; In -1.97 1.23 -1.29; In 2.20 -0.24 -1.47; In 0.20 -2.92 -0.42; O 1.26 2.13 1.93; O -3.17 0.26 0.03; O -1.90 -2.58 -0.69; Mg 0.81 3.21 0.39; O -1.67 0.07 -3.04", "imaginary_wavenumber_cm⁻¹": 320}, "end": {"hydrogen_is": "a hydroxyl", "hydrogen": [{"nearest_O_Å": 1.008, "next_O_Å": 1.67, "between_those_O_Å": 2.67, "nearest_O's_metals": "In at 2.14 Å (4 O), Zn at 2.18 Å (4 O), In at 2.59 Å (5 O)", "Bader_charge_e": 0.6}]}, "end_over_the_start_eV": {"r²SCAN": 0.46, "HSE06": 0.42, "DD-PBE0": 0.42, "HISS": 0.49, "HSE06, relaxed": 0.41}, "barrier_eV": {"HSE06": 0.69, "DD-PBE0": 0.69, "HISS": 0.67, "HSE06, relaxed": 0.69}, "barrier's_range_across_methods": {"eV": 0.06, "percent_of_their_mean": 9}, "zero-point_change_eV": 0.02, "rates": {"100 °C": {"prefactor_THz": 20.0, "log10_of_the_rate_per_second": {"r²SCAN": 3.4, "HSE06": 3.9, "DD-PBE0": 4.1, "HISS": 4.3, "HSE06, relaxed": 4.0}, "range_in_decades": 0.9, "H's_rate_over_D's": 1.0}, "250 °C": {"prefactor_THz": 29.0, "log10_of_the_rate_per_second": {"r²SCAN": 6.4, "HSE06": 6.8, "DD-PBE0": 6.9, "HISS": 7.0, "HSE06, relaxed": 6.9}, "range_in_decades": 0.6, "H's_rate_over_D's": 1.0}, "400 °C": {"prefactor_THz": 37.0, "log10_of_the_rate_per_second": {"r²SCAN": 8.1, "HSE06": 8.4, "DD-PBE0": 8.4, "HISS": 8.5, "HSE06, relaxed": 8.4}, "range_in_decades": 0.5, "H's_rate_over_D's": 1.0}}}]}, {"charge": "−1", "start": {"hydrogen_is": "H on metal", "hydrogen": [{"nearest_O_Å": 2.704, "its_metals": "In at 1.81 Å (4 O)", "Bader_charge_e": -0.44}]}, "search": "22 relaxations at neighbouring places, 20 NEBs and 23 saddles", "ionising": "It can give electrons to the conduction band, as it becomes a hydroxyl. In r²SCAN the lowest such way found has its top 1.47 eV over the start. That is only an upper bound, and has no rate, since the band lies well over its true edge at this k-point.", "hops": [{"hop": "H moves among the metals", "saddles_on_the_way": 1, "H_moves_Å": [2.14], "film's_change": {"furthest_move": "O by 0.82 Å", "move_over_0.5_Å": "1 O and 1 Zn", "bonds_broken": "1 Mg–O and 1 Zn–O", "bonds_made": "1 Mg–O"}, "saddle": {"its_unstable_mode_moves_most": "H", "hydrogen": [{"nearest_O_Å": 2.487, "its_metals": "In at 2.17 Å (5 O), In at 2.40 Å (4 O)", "Bader_charge_e": -0.53}], "atoms_within_3.5_Å_of_the_moving_H_xyz": "H 0.00 0.00 0.00; In 0.34 -0.57 2.07; In 1.91 -0.90 -1.14; O 1.43 -1.91 0.70; O 1.92 0.80 2.01; Mg -2.69 -0.27 -1.26; O 0.66 2.94 0.07; Mg 2.39 1.86 0.32; O -1.63 -2.38 -1.00; O 2.52 1.07 -1.63; O -1.23 -2.19 1.97; Mg -2.32 0.99 2.06; In -0.22 -3.26 0.40; O -3.30 -0.19 0.79; O -2.38 1.76 -1.77; O -1.82 2.65 1.31", "imaginary_wavenumber_cm⁻¹": 432}, "end": {"hydrogen_is": "H on metal", "hydrogen": [{"nearest_O_Å": 2.698, "its_metals": "In at 1.86 Å (5 O), Mg at 2.16 Å (4 O)", "Bader_charge_e": -0.55}]}, "end_over_the_start_eV": {"r²SCAN": 0.23, "HSE06": 0.24, "DD-PBE0": 0.25, "HISS": 0.23, "HSE06, relaxed": 0.25}, "barrier_eV": {"HSE06": 0.65, "DD-PBE0": 0.66, "HISS": 0.73, "HSE06, relaxed": 0.65}, "barrier's_range_across_methods": {"eV": 0.14, "percent_of_their_mean": 21}, "repeats": [{"method": "r²SCAN in VASP 6.6.1, with its usual PAW potentials (In_d, Mg_pv, Zn, O and H), at 600 eV and at the same k-point and structures. Where a filled level lies within 0.5 eV of the conduction edge, the lower of a singlet and a triplet is taken. A charged cell's PBEsol start warns of BRMIX, as it begins from neutral atoms.", "barrier_eV": 0.58}], "zero-point_change_eV": -0.07, "rates": {"100 °C": {"prefactor_THz": 76.0, "log10_of_the_rate_per_second": {"r²SCAN": 5.9, "HSE06": 5.1, "DD-PBE0": 5.0, "HISS": 4.1, "HSE06, relaxed": 5.1}, "range_in_decades": 1.8, "H's_rate_over_D's": 1.9}, "250 °C": {"prefactor_THz": 49.0, "log10_of_the_rate_per_second": {"r²SCAN": 8.0, "HSE06": 7.4, "DD-PBE0": 7.4, "HISS": 6.7, "HSE06, relaxed": 7.4}, "range_in_decades": 1.3, "H's_rate_over_D's": 1.6}, "400 °C": {"prefactor_THz": 41.0, "log10_of_the_rate_per_second": {"r²SCAN": 9.2, "HSE06": 8.7, "DD-PBE0": 8.7, "HISS": 8.2, "HSE06, relaxed": 8.7}, "range_in_decades": 1.0, "H's_rate_over_D's": 1.5}}}, {"hop": "from H on metal to a hydroxyl", "saddles_on_the_way": 1, "H_moves_Å": [2.9], "film's_change": {"furthest_move": "O by 0.62 Å", "move_over_0.5_Å": "1 O", "bonds_broken": "2 In–O", "bonds_made": "1 In–O"}, "saddle": {"its_unstable_mode_moves_most": "H", "hydrogen": [{"nearest_O_Å": 1.501, "its_metals": "In at 1.76 Å (3 O)", "Bader_charge_e": -0.06}], "atoms_within_3.5_Å_of_the_moving_H_xyz": "H 0.00 0.00 0.00; O 0.23 -0.88 1.19; In 0.92 0.19 -1.49; In -1.24 -2.30 0.60; In -0.78 0.27 2.63; O 0.15 2.07 2.06; Mg 1.27 2.72 0.34; O 2.84 -0.61 -1.07; O -2.69 -1.48 -0.78; O -0.28 -2.96 -1.27; O 1.68 2.15 -1.73; Zn -1.73 -1.46 -2.45; O 0.19 -0.33 -3.41; O -2.31 -1.32 2.20", "imaginary_wavenumber_cm⁻¹": 989}, "end": {"hydrogen_is": "a hydroxyl", "hydrogen": [{"nearest_O_Å": 0.978, "next_O_Å": 2.08, "between_those_O_Å": 3.04, "nearest_O's_metals": "In at 2.21 Å (6 O), In at 2.24 Å (5 O), In at 2.25 Å (6 O)", "Bader_charge_e": 0.59}], "trapped_electrons": {"of_the_highest_filled_level": "In with 3 O has 27% (and gains 0.80 e)"}}, "end_over_the_start_eV": {"r²SCAN": 0.13, "HSE06": 0.1, "DD-PBE0": 0.15, "HISS": 0.3, "HSE06, relaxed": 0.08}, "barrier's_range_across_methods": {"eV": 0.08, "percent_of_their_mean": 8}, "zero-point_change_eV": -0.01, "rates": {"100 °C": {"prefactor_THz": 26.0, "log10_of_the_rate_per_second": {"HSE06": 0.8, "DD-PBE0": 0.5, "HISS": -0.3, "HSE06, relaxed": 0.8}, "range_in_decades": 1.0, "H's_rate_over_D's": 2.2}, "250 °C": {"prefactor_THz": 18.0, "log10_of_the_rate_per_second": {"HSE06": 4.2, "DD-PBE0": 4.1, "HISS": 3.5, "HSE06, relaxed": 4.2}, "range_in_decades": 0.7, "H's_rate_over_D's": 1.7}, "400 °C": {"prefactor_THz": 16.0, "log10_of_the_rate_per_second": {"HSE06": 6.2, "DD-PBE0": 6.1, "HISS": 5.6, "HSE06, relaxed": 6.2}, "range_in_decades": 0.6, "H's_rate_over_D's": 1.5}}, "notes": ["At the saddle, in r²SCAN, the highest filled level lies over the conduction edge or within 0.3 eV of it, so in a larger cell the band may take its electrons.", "At the end, in r²SCAN, HSE06, HISS and relaxed HSE06, the highest filled level lies over the conduction edge or within 0.3 eV of it, so in a larger cell the band may take its electrons."]}]}], "note_on_the_runs": "A run of rough relaxations has up to four, with the time of all and the steps of the longest.", "run_times": ["rough r²SCAN relaxations of a search, in our DFT code, 11 runs (163 atoms): 214 to 1,880 s each on 4 vCPUs (AMD EPYC, Intel Xeon).", "rough r²SCAN bands, with their saddles and descents, in our DFT code, 50 runs (163 atoms): 159 to 5,305 s each on 4 vCPUs (AMD EPYC, Intel Xeon).", "r²SCAN saddle search and single point, in our DFT code, 6 runs (163 atoms): 317 to 722 s each on 8 vCPUs (Intel Xeon).", "single points in HSE06, DD-PBE0, HISS, with the search for lower states, in our DFT code, 10 runs (163 atoms): 39 to 103 s each on one H100.", "HSE06 saddle search and single point, in our DFT code, 5 runs (163 atoms): 30 to 44 s each on one H100.", "r²SCAN relaxation and single point, in our DFT code, 5 runs (163 atoms): 167 to 564 s each on 8 vCPUs (AMD EPYC, Intel Xeon).", "HSE06 relaxation and single point, in our DFT code, 5 runs (163 atoms): 23 to 40 s each on one H100.", "the whole cell's rough r²SCAN force constants, by finite differences, in our DFT code, 8 runs (163 atoms): 179 to 297 s each on one H100.", "single points in r²SCAN, HSE06, DD-PBE0, HISS, with the search for lower states, in our DFT code, 3 runs (163 atoms): 40 to 49 s each on one H100."]}